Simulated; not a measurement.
{"conductor": "TiN (rock salt)", "space_group": "Fm-3m (225)", "shape": "a free-standing wire along [110]", "atoms_in_the_bare_cut's_repeat": "Ti31N31", "nominal_diameter_nm_at_r²SCAN's_lattice": 1.58, "series": ["The wires of TiN (rock salt) along [110]"], "about": "The ballistic conductance counts the channels that are open along the current, with the atoms at rest. It's the most that this perfect periodic structure could pass, with ideal contacts, and isn't a resistivity: a real line conducts far less once it's longer than a mean free path, and roughness can scatter its surface's states most.", "method": "Plane-wave PAW DFT in VASP, in r²SCAN, PBEsol and RPBE, at 450 eV, with the datasets N and Ti_pv, about 11 Å of vacuum and no dipole correction. The structure is r²SCAN's, and in PBEsol and RPBE it's scaled evenly to that method's own bulk volume, without being relaxed again. The self-consistent run, which gives the work function, has a Gaussian smearing of 0.06 eV, and k-points that span 60 Å or more. In its fixed potential we took the bands and their slopes at 63 k-points in r²SCAN, on a mesh that is 3 times as fine near the Fermi level. Our own script then continued each level linearly across its cell of that mesh, found the chemical potential at 300 K, and averaged the number of open channels over the electrons' energies. The bulk's values are calculated likewise, along the same direction. The nominal diameter and cross-section are those of a cylinder that holds the conductor's atoms at the bulk's mean volume for an atom. The excess energy is at 0 K, over as much of the bulk crystal as its atoms make. 1 fΩ m² is 10⁻¹⁵ Ω m², and one quantum is 77.5 µS.", "structure_found_by": "Of the round cuts of about this diameter through the crystal, we took the one that breaks the fewest bonds for its girth and keeps near the formula, by a count of bonds and not by DFT. It keeps r²SCAN's bulk lattice along its axis, in the shortest repeat. PBEsol relaxed all its atoms, both as cut and from a shaken start with no symmetry. The shaken one ended no lower, to within 15 meV, so r²SCAN then relaxed the other. Longer repeats and other packings weren't searched, so it needn't be the lowest form, and a real wire might reconstruct or break up. r²SCAN's relaxation has 0.1 eV of smearing, and k-points that span 40 Å or more. With those it also tried a start with parallel moments and one with mixed signs. The cell is 0.240 eV lower with moments, so it was relaxed again with them, and the other methods start from those. Each method's final run also started from larger moments, whose state is taken, with no further relaxation, if it's over 3 meV lower. Another magnetic order may be lower still.", "tests": "Our sums gave free electrons' exact conductance within 1% in one, two and three dimensions, but they can miscount at a node or a small gap, usually upwards, unless the mesh there is very fine. Several metals' bulk conductances are within about 1% of those that a second code, our DFT code, gave by another method, and CoSi's and CuAl2's within 3%. A finer mesh moved most tested bulks' by at most about 1%. In six wires, of Cu, Ru, Mo, NiAl, CoSi and NbAs, a cutoff of 600 eV, 5 Å more vacuum or denser k-points in the self-consistent run moved r²SCAN's conductance by at most 1.3%, its excess energy by 0.2% and its work function by 0.09 eV (2%). Two other settings matter more. ", "lab_check": "The conductance hasn't been checked against measurements. The work functions missed our check, on 24 clean faces of ten elements, in films of 1.5 nm or more, against Derry, Kern and Worth's recommended values (as arXiv:1902.07811 quotes them). On average r²SCAN's were 0.28 eV (5.9%) off, PBEsol's 0.20 eV (4.2%) and RPBE's 0.41 eV (8.7%), mostly too low, where our mark was 5%. Their changes between faces were 38 to 43% off, against a mark of 35%, though about 89% had the right sign.", "doubts": ["Some of these results are doubtful; see the notes after them."], "results": {"r²SCAN": {"ballistic_conductance_along": {"[110]": {"in_quanta_of_2e2_over_h": 10.3, "per_area_of_the_cross_section_per_fOhm_m2": 0.405, "the_bulk's_per_fOhm_m2": 1.26, "over_the_bulk's": 0.322, "quanta_with_the_chemical_potential_shifted_by_eV": {"-0.2": 9.21, "-0.1": 9.42, "+0.1": 10.7, "+0.2": 12.1}, "percent_in_the_up_spin": 44, "conductivity_over_the_bulk's_if_all_states_had_one_lifetime": 0.144}}, "density_of_states_at_the_chemical_potential_per_eV_and_atom_of_the_conductor": 0.342, "the_bulk's_density_of_states": 0.409, "work_function_eV": 4.08, "excess_energy_eV_per_atom": 0.408, "excess_energy_per_nominal_surface_J_m2": 2.72, "moments_in_the_atoms'_spheres_muB": {"least": -0.53, "most": 0.64, "sum": 0.79}}, "PBEsol": {"lengths_scaled_by": 0.9933, "ballistic_conductance_along": {"[110]": {"in_quanta_of_2e2_over_h": 9.72, "per_area_of_the_cross_section_per_fOhm_m2": 0.388, "the_bulk's_per_fOhm_m2": 1.27, "over_the_bulk's": 0.306, "quanta_with_the_chemical_potential_shifted_by_eV": {"-0.2": 9.11, "-0.1": 10.0, "+0.1": 9.62, "+0.2": 11.8}, "percent_in_the_up_spin": 49, "conductivity_over_the_bulk's_if_all_states_had_one_lifetime": 0.136}}, "density_of_states_at_the_chemical_potential_per_eV_and_atom_of_the_conductor": 0.318, "the_bulk's_density_of_states": 0.404, "work_function_eV": 4.1, "excess_energy_eV_per_atom": 0.426, "excess_energy_per_nominal_surface_J_m2": 2.88, "moments_in_the_atoms'_spheres_muB": {"least": -0.34, "most": 0.47, "sum": 0.43}}, "RPBE": {"lengths_scaled_by": 1.0095, "ballistic_conductance_along": {"[110]": {"in_quanta_of_2e2_over_h": 9.95, "per_area_of_the_cross_section_per_fOhm_m2": 0.385, "the_bulk's_per_fOhm_m2": 1.23, "over_the_bulk's": 0.313, "quanta_with_the_chemical_potential_shifted_by_eV": {"-0.2": 8.41, "-0.1": 9.38, "+0.1": 10.3, "+0.2": 11.8}, "percent_in_the_up_spin": 46, "conductivity_over_the_bulk's_if_all_states_had_one_lifetime": 0.139}}, "density_of_states_at_the_chemical_potential_per_eV_and_atom_of_the_conductor": 0.346, "the_bulk's_density_of_states": 0.44, "work_function_eV": 3.92, "excess_energy_eV_per_atom": 0.334, "excess_energy_per_nominal_surface_J_m2": 2.19, "moments_in_the_atoms'_spheres_muB": {"least": -0.45, "most": 0.53, "sum": 0.63}}}, "agreement_on_the_conductance_per_area": {"[110]": {"range_across_methods_as_percent_of_their_mean": 5, "it_is": "below the bulk's in every method"}}, "inside_the_wire": {"about": "In r²SCAN. The shares of the conductance along [110] weigh each state by its projections on the atoms' spheres, which favour d orbitals.", "a_bond_joins_atoms_of_the_ideal_cut_within_A": 2.54, "percent_of_the_bulk's_bonds_lost": 13, "mean_change_in_a_bond's_length_percent": -1.0, "widest_distance_across_between_nuclei_A": 15.2, "percent_of_atoms_that_lost_a_bond": 39, "percent_of_the_conductance_on_those": 45}, "structure_in_r²SCAN": {"repeat_A": [[2.9943, 0.0, 0.0]], "currents'_directions": {"[110]": [1.0, 0.0, 0.0]}, "atoms_A": [["Ti", 0.0, 6.836, 10.801], ["N", 1.497, 6.019, 12.046], ["N", 0.0, 8.579, 12.032], ["Ti", 1.497, 7.784, 13.273], ["Ti", 0.0, 5.171, 13.264], ["N", 1.497, 7.744, 9.598], ["Ti", 1.497, 4.292, 10.793], ["N", 0.0, 5.178, 9.596], ["Ti", 1.497, 9.476, 10.866], ["N", 0.0, 6.867, 14.484], ["Ti", 1.497, 5.996, 8.341], ["N", 0.0, 3.438, 12.079], ["Ti", 0.0, 8.601, 8.373], ["N", 1.497, 4.311, 14.484], ["Ti", 0.0, 10.294, 13.283], ["N", 1.498, 9.478, 14.504], ["Ti", 1.498, 6.018, 15.726], ["N", 0.0, 10.296, 9.624], ["N", 1.497, 11.197, 12.066], ["Ti", 0.001, 8.583, 15.668], ["Ti", 1.497, 2.543, 13.333], ["N", -0.001, 6.904, 7.148], ["Ti", 0.0, 3.483, 8.457], ["N", 1.497, 2.54, 9.633], ["Ti", 0.0, 1.671, 10.918], ["N", 1.496, 4.274, 7.169], ["Ti", 0.0, 3.39, 15.708], ["N", 1.497, 9.49, 7.201], ["Ti", 0.0, 12.041, 10.782], ["N", 1.498, 7.731, 16.955], ["Ti", 1.497, 11.258, 8.428], ["N", 0.001, 5.164, 16.928], ["N", 0.0, 1.628, 14.567], ["Ti", 1.496, 7.809, 5.647], ["N", 1.497, 0.8, 12.126], ["Ti", -0.001, 5.171, 5.645], ["Ti", 1.498, 11.105, 15.632], ["N", 0.0, 12.097, 14.54], ["Ti", 1.497, 12.794, 13.252], ["N", 0.001, 10.372, 16.887], ["N", 1.497, 12.999, 9.598], ["Ti", 0.001, 6.827, 18.493], ["N", 1.498, 2.611, 16.896], ["Ti", -0.001, 10.294, 6.155], ["Ti", 1.497, 0.941, 8.487], ["N", -0.001, 1.639, 7.266], ["N", -0.001, 12.049, 7.246], ["Ti", 1.498, 4.354, 17.97], ["Ti", 0.0, 0.051, 13.294], ["N", 1.496, 6.059, 4.863], ["N", 0.0, 13.816, 12.129], ["Ti", 1.498, 9.331, 18.1], ["Ti", 1.496, 2.666, 6.031], ["N", 0.0, -0.081, 9.607], ["Ti", 1.497, 1.012, 15.818], ["N", -0.001, 8.825, 4.94], ["Ti", 1.497, -0.762, 10.797], ["N", -0.001, 3.311, 5.026], ["Ti", 0.0, 13.629, 8.336], ["N", 1.498, 5.834, 19.205], ["Ti", 1.497, 14.459, 10.95], ["N", 0.001, 8.663, 19.114]], "their_moments_muB": [0.04, 0.0, 0.0, 0.02, -0.04, 0.0, -0.01, 0.0, -0.04, 0.0, 0.04, 0.0, 0.01, 0.0, -0.04, 0.0, -0.03, 0.0, 0.01, -0.01, -0.04, 0.0, -0.02, 0.0, 0.08, 0.0, 0.04, 0.0, 0.06, 0.0, -0.06, 0.0, -0.01, 0.0, 0.0, 0.0, -0.02, 0.0, -0.02, 0.0, 0.01, 0.0, -0.02, -0.04, 0.06, 0.01, 0.03, 0.03, -0.3, 0.0, -0.03, 0.0, 0.0, -0.04, 0.46, 0.0, 0.64, 0.0, -0.52, 0.0, 0.56, 0.0]}, "notes_on_the_results": {"doubts": ["It has moments in r²SCAN, unlike the bulk in these runs. r²SCAN tends to overestimate a metal's moments, so they may be too large or spurious."]}, "run_times": ["r²SCAN relaxation of a bulk crystal, in VASP, 2 runs (2 atoms): 19 to 41 s each on 16 vCPUs (AMD EPYC).", "r²SCAN bands of a bulk crystal, in VASP (2 atoms): 343 s on 16 vCPUs (Intel Xeon).", "PBEsol relaxation of a bulk crystal, in VASP, 2 runs (2 atoms): 12 to 13 s each on 16 vCPUs (AMD EPYC, Intel Xeon).", "PBEsol bands of a bulk crystal, in VASP (2 atoms): 87 s on 16 vCPUs (Intel Xeon).", "RPBE relaxation of a bulk crystal, in VASP, 2 runs (2 atoms): 11 to 15 s each on 16 vCPUs (AMD EPYC, Intel Xeon).", "RPBE bands of a bulk crystal, in VASP (2 atoms): 105 s on 16 vCPUs (Intel Xeon).", "PBEsol relaxation of a wire, in VASP, 2 runs (62 atoms): 6,435 to 6,854 s each on 32 vCPUs (AMD EPYC, Intel Xeon).", "r²SCAN relaxation of a wire, in VASP, 2 runs (62 atoms): 2,023 to 7,370 s each on 32 vCPUs (AMD EPYC, Intel Xeon).", "r²SCAN single point of a wire, in VASP, 3 runs (62 atoms): 7,084 to 27,971 s each on 32 vCPUs (AMD EPYC, Intel Xeon).", "r²SCAN relaxation of a wire, in VASP, which ended unfinished (62 atoms): 4,301 s on 32 vCPUs (AMD EPYC).", "r²SCAN bands of a wire, in VASP (62 atoms): 12,971 s on 32 vCPUs (AMD EPYC).", "r²SCAN single point of a bulk crystal, in VASP (2 atoms): 110 s on 16 vCPUs (Intel Xeon).", "PBEsol bands of a wire, in VASP (62 atoms): 11,888 s on 32 vCPUs (Intel Xeon).", "PBEsol single point of a wire, in VASP (62 atoms): 3,106 s on 32 vCPUs (AMD EPYC).", "PBEsol single point of a bulk crystal, in VASP (2 atoms): 24 s on 16 vCPUs (Intel Xeon).", "RPBE bands of a wire, in VASP (62 atoms): 16,327 s on 32 vCPUs (AMD EPYC).", "RPBE single point of a wire, in VASP (62 atoms): 2,866 s on 32 vCPUs (AMD EPYC).", "RPBE single point of a bulk crystal, in VASP (2 atoms): 41 s on 16 vCPUs (AMD EPYC)."]}